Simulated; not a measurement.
{"pair": "Cl–Au", "atomic_numbers": [17, 79], "series": ["Short-range repulsion between Cl and another atom", "Short-range repulsion between Au and another atom"], "about": "The energy of two neutral atoms as they're pushed together, over that of the separate atoms in the same method. It sets how an ion scatters and slows in plasma etching, sputtering and implantation. Each value is that of the lowest electronic state found with the nuclei at rest. A real collision can be too fast to stay in that state, and can eject electrons, and in a solid the neighbours change the last few eV.", "method": "All-electron calculations in PySCF, spin-unrestricted, with scalar relativity (spin-free X2C), Gaussian nuclei, density fitting and no spin–orbit coupling. The basis is Dyall's uncontracted all-electron triple-zeta one, to which we added even-tempered diffuse functions, and d and f functions in its gaps. It has no counterpoise correction. Of the functionals, r²SCAN is the main one, and only ωB97M-V has a term for dispersion.", "search": "At each distance r²SCAN searched the spins and the numbers of filled σ, π, δ and φ orbitals, in the like double-zeta basis, with real orbitals and the symmetry C2v. It moved one electron at a time, tried the neighbouring distances' configurations and orbitals, and tried opposite spins on the two atoms. The other methods ranked up to twelve of its configurations within 2 eV of its lowest, in that basis. Its own lowest few and each of theirs were then run in the triple-zeta basis, where each method gives its lowest. They all start from r²SCAN's orbitals, so they can miss a state that it puts higher or lacks, as where Hartree–Fock would part the two spins further, or slide into another of the same symmetry. No solution's stability was tested, so one may be a saddle point, and too high. For each free atom, up to eight within 2 eV were run in every method. A d-block atom was also run from every high-spin filling of its s and d orbitals, and of their hybrids. Under about 100 eV, Hartree–Fock then made a like search of its own for the pair, and gives the lower of its two results. MP2 and CCSD(T) weren't run on that search's states.", "correlated_methods": "CCSD(T) is unrestricted MP2 in the triple-zeta basis, plus the difference between CCSD(T) and MP2 in the double-zeta one, without its highest empty orbitals. For the pair it's the lowest over the configurations that are lowest in r²SCAN, ωB97M-V or MP2. A run with an amplitude over 0.6 has broken down, and isn't counted, for the pair or for an atom. CCSD(T) also needs the same Hartree–Fock determinant in both bases. So under 100 eV it isn't given where a jump in the difference between their MP2 correlation energies suggests otherwise, as at about 0.2% of points. MP2 and CCSD(T) correlate the outer 18 of the 96 electrons, and are given only at distances where a gap still lies between those and the rest. In MP2 tests of four heavy pairs that freeze shallow shells, that raised the repulsion by up to 4% at 20 to 110 eV, and by up to 16% at a few eV.", "formulas": "ZBL, Kr–C and Molière aren't calculations of this pair. They're the general screened Coulomb formulas that simulators of sputtering and implantation use, with the last two on Firsov's screening length, as in SDTrimSP's manual (Mutzke et al., report IPP 2019-02).", "numerical_checks": "A sample of 89 pairs was searched again, about twice as widely. Atoms with open d shells are the hardest to search, and there is one such atom in 39 of those pairs, and two in 14. Of the sample's 1845 distances, the second search was over 0.05 eV lower at 5 (at worst by 0.08 eV, for Mg–La at 2.2 Å, or 4% of its energy of 2.11 eV), and the first at 4 (at worst by 0.12 eV, for Br–Zr at 2 Å, or 7.1% of its energy of -1.67 eV). At 24 test geometries of 12 pairs, a much finer grid, exact integrals on the same density, and dropping fewer nearly dependent functions each moved r²SCAN's repulsion by at most 0.004 eV, and at most 0.7%.", "lab_check": "This sort of pair hasn't been checked against measurements, which we have only for pairs of noble gases. Pairs of noble gases missed our check against 26 curves of 14 pairs, which were fitted to the scattering of fast beams between 1954 and 1974, and mostly come from one review (Leonas, Sov. Phys. Usp. 15, 266 (1973)). At the middles of those curves, from 0.4 to 78 eV, r²SCAN's closest approach is off by a mean 5.4% (the mark was 5%, the signed mean is +3.7% and the worst 13%), CCSD(T)'s by 5.4% and the ZBL formula's by 9.7%. In its changes between pairs, of a mean 0.61 Å, r²SCAN is off by 21% (the mark was a third), with the right sign in 219 of the 222 over 0.1 Å.", "doubts": ["Some of these results are doubtful; see the notes after them."], "free_atoms_in_r²SCAN": {"Cl": {"spin": 1, "highest_filled_level_eV": -8.44}, "Au": {"spin": 1, "highest_filled_level_eV": -6.33}}, "energies_eV": [{"distance_Å": 0.3, "r²SCAN": 7823.3, "LDA": 7806.1, "PBE0": 7819.5, "ωB97M-V": 7823.0, "Hartree–Fock": 7829.1, "ZBL": 8425.4, "Kr–C": 7822.8, "Molière": 8300.9}, {"distance_Å": 0.35, "r²SCAN": 5262.2, "LDA": 5247.0, "PBE0": 5259.1, "ωB97M-V": 5262.3, "Hartree–Fock": 5268.3, "ZBL": 5658.4, "Kr–C": 5234.9, "Molière": 5810.6}, {"distance_Å": 0.4, "r²SCAN": 3650.6, "LDA": 3637.6, "PBE0": 3648.2, "ωB97M-V": 3650.8, "Hartree–Fock": 3656.4, "ZBL": 3932.4, "Kr–C": 3617.1, "Molière": 4194.6}, {"distance_Å": 0.45, "r²SCAN": 2584.8, "LDA": 2573.9, "PBE0": 2583.1, "ωB97M-V": 2585.1, "Hartree–Fock": 2589.6, "MP2": 2586.7, "CCSD(T)": 2587.4, "ZBL": 2808.7, "Kr–C": 2564.7, "Molière": 3095.1}, {"distance_Å": 0.5, "r²SCAN": 1872.1, "LDA": 1862.8, "PBE0": 1871.0, "ωB97M-V": 1872.6, "Hartree–Fock": 1876.9, "MP2": 1873.5, "CCSD(T)": 1874.3, "ZBL": 2051.4, "Kr–C": 1857.9, "Molière": 2320.9}, {"distance_Å": 0.6, "r²SCAN": 1049.5, "LDA": 1042.0, "PBE0": 1049.0, "ωB97M-V": 1050.2, "Hartree–Fock": 1055.0, "MP2": 1050.5, "CCSD(T)": 1051.7, "ZBL": 1153.0, "Kr–C": 1026.5, "Molière": 1350.4}, {"distance_Å": 0.7, "r²SCAN": 622.8, "LDA": 616.8, "PBE0": 622.6, "ωB97M-V": 623.6, "Hartree–Fock": 628.1, "MP2": 624.6, "CCSD(T)": 625.3, "ZBL": 682.9, "Kr–C": 597.9, "Molière": 810.8}, {"distance_Å": 0.8, "r²SCAN": 372.4, "LDA": 367.7, "PBE0": 372.4, "ωB97M-V": 373.1, "Hartree–Fock": 377.0, "MP2": 373.2, "CCSD(T)": 374.2, "ZBL": 420.5, "Kr–C": 362.0, "Molière": 497.5}, {"distance_Å": 0.9, "r²SCAN": 224.7, "LDA": 221.0, "PBE0": 224.8, "ωB97M-V": 225.4, "Hartree–Fock": 228.8, "MP2": 224.7, "CCSD(T)": 225.8, "ZBL": 267.0, "Kr–C": 225.6, "Molière": 310.3}, {"distance_Å": 1.0, "r²SCAN": 138.2, "LDA": 135.1, "PBE0": 138.4, "ωB97M-V": 138.9, "Hartree–Fock": 142.0, "MP2": 137.7, "CCSD(T)": 138.8, "ZBL": 173.8, "Kr–C": 143.6, "Molière": 195.9}, {"distance_Å": 1.1, "r²SCAN": 86.31, "LDA": 83.72, "PBE0": 86.57, "ωB97M-V": 87.0, "Hartree–Fock": 90.01, "MP2": 85.54, "CCSD(T)": 86.8, "ZBL": 115.6, "Kr–C": 92.89, "Molière": 125.0}, {"distance_Å": 1.2, "r²SCAN": 54.11, "LDA": 51.87, "PBE0": 54.41, "ωB97M-V": 54.81, "Hartree–Fock": 57.78, "MP2": 53.36, "CCSD(T)": 54.59, "ZBL": 78.42, "Kr–C": 60.84, "Molière": 80.39}, {"distance_Å": 1.3, "r²SCAN": 33.49, "LDA": 31.53, "PBE0": 33.81, "ωB97M-V": 34.19, "Hartree–Fock": 37.07, "MP2": 32.89, "CCSD(T)": 34.0, "ZBL": 54.13, "Kr–C": 40.23, "Molière": 52.07}, {"distance_Å": 1.4, "r²SCAN": 20.02, "LDA": 18.31, "PBE0": 20.36, "ωB97M-V": 20.7, "Hartree–Fock": 23.41, "MP2": 19.61, "CCSD(T)": 20.56, "ZBL": 37.96, "Kr–C": 26.81, "Molière": 33.93}, {"distance_Å": 1.5, "r²SCAN": 11.18, "LDA": 9.692, "PBE0": 11.52, "ωB97M-V": 11.82, "Hartree–Fock": 14.32, "MP2": 10.94, "CCSD(T)": 11.72, "ZBL": 27.01, "Kr–C": 17.98, "Molière": 22.22}, {"distance_Å": 1.6, "r²SCAN": 5.427, "LDA": 4.123, "PBE0": 5.753, "ωB97M-V": 5.996, "Hartree–Fock": 8.275, "MP2": 5.306, "CCSD(T)": 5.944, "ZBL": 19.48, "Kr–C": 12.12, "Molière": 14.62}, {"distance_Å": 1.8, "r²SCAN": -0.546, "LDA": -1.567, "PBE0": -0.267, "ωB97M-V": -0.15, "Hartree–Fock": 1.73, "MP2": -0.524, "CCSD(T)": -0.126, "ZBL": 10.5, "Kr–C": 5.58, "Molière": 6.398}, {"distance_Å": 2.0, "r²SCAN": -2.653, "LDA": -3.485, "PBE0": -2.431, "ωB97M-V": -2.428, "Hartree–Fock": -0.858, "MP2": -2.563, "CCSD(T)": -2.341, "ZBL": 5.886, "Kr–C": 2.603, "Molière": 2.836}], "closest_approach": {"about": "The turning point of a head-on collision with that energy in the centre-of-mass frame, by interpolating each method's energies.", "values": [{"energy_eV": 1, "distance_Å": {"r²SCAN": 1.725, "LDA": 1.684, "PBE0": 1.737, "ωB97M-V": 1.744, "Hartree–Fock": 1.838, "MP2": 1.724, "CCSD(T)": 1.744, "ZBL": 2.679, "Kr–C": 2.255, "Molière": 2.26}, "formulas'_errors_in_%_of_r²SCAN's_distance": {"ZBL": 55.3, "Kr–C": 30.7, "Molière": 31.0}, "of_the_methods_but_Hartree–Fock": {"spread_in_%_of_r²SCAN's_distance": 3.5, "against_ZBL": "all stop the atoms closer together"}}, {"energy_eV": 3, "distance_Å": {"r²SCAN": 1.66, "LDA": 1.627, "PBE0": 1.669, "ωB97M-V": 1.674, "Hartree–Fock": 1.745, "MP2": 1.658, "CCSD(T)": 1.674, "ZBL": 2.247, "Kr–C": 1.963, "Molière": 1.986}, "formulas'_errors_in_%_of_r²SCAN's_distance": {"ZBL": 35.4, "Kr–C": 18.2, "Molière": 19.7}, "of_the_methods_but_Hartree–Fock": {"spread_in_%_of_r²SCAN's_distance": 2.8, "against_ZBL": "all stop the atoms closer together"}}, {"energy_eV": 10, "distance_Å": {"r²SCAN": 1.517, "LDA": 1.496, "PBE0": 1.522, "ωB97M-V": 1.527, "Hartree–Fock": 1.567, "MP2": 1.514, "CCSD(T)": 1.526, "ZBL": 1.816, "Kr–C": 1.649, "Molière": 1.691}, "formulas'_errors_in_%_of_r²SCAN's_distance": {"ZBL": 19.7, "Kr–C": 8.7, "Molière": 11.5}, "of_the_methods_but_Hartree–Fock": {"spread_in_%_of_r²SCAN's_distance": 2.1, "against_ZBL": "all stop the atoms closer together"}}, {"energy_eV": 30, "distance_Å": {"r²SCAN": 1.322, "LDA": 1.31, "PBE0": 1.324, "ωB97M-V": 1.327, "Hartree–Fock": 1.347, "MP2": 1.318, "CCSD(T)": 1.326, "ZBL": 1.469, "Kr–C": 1.372, "Molière": 1.429}, "formulas'_errors_in_%_of_r²SCAN's_distance": {"ZBL": 11.1, "Kr–C": 3.8, "Molière": 8.1}, "of_the_methods_but_Hartree–Fock": {"spread_in_%_of_r²SCAN's_distance": 1.3, "against_ZBL": "all stop the atoms closer together"}}, {"energy_eV": 100, "distance_Å": {"r²SCAN": 1.069, "LDA": 1.063, "PBE0": 1.069, "ωB97M-V": 1.07, "Hartree–Fock": 1.077, "MP2": 1.067, "CCSD(T)": 1.07, "ZBL": 1.137, "Kr–C": 1.083, "Molière": 1.15}, "formulas'_errors_in_%_of_r²SCAN's_distance": {"ZBL": 6.4, "Kr–C": 1.3, "Molière": 7.7}, "of_the_methods_but_Hartree–Fock": {"spread_in_%_of_r²SCAN's_distance": 0.7, "against_ZBL": "all stop the atoms closer together"}}, {"energy_eV": 300, "distance_Å": {"r²SCAN": 0.842, "LDA": 0.84, "PBE0": 0.843, "ωB97M-V": 0.843, "Hartree–Fock": 0.845, "MP2": 0.843, "CCSD(T)": 0.843, "ZBL": 0.874, "Kr–C": 0.839, "Molière": 0.907}, "formulas'_errors_in_%_of_r²SCAN's_distance": {"ZBL": 3.7, "Kr–C": -0.4, "Molière": 7.7}, "of_the_methods_but_Hartree–Fock": {"spread_in_%_of_r²SCAN's_distance": 0.4, "against_ZBL": "all stop the atoms closer together"}}, {"energy_eV": 1000, "distance_Å": {"r²SCAN": 0.609, "LDA": 0.608, "PBE0": 0.609, "ωB97M-V": 0.609, "Hartree–Fock": 0.61, "MP2": 0.609, "CCSD(T)": 0.609, "ZBL": 0.626, "Kr–C": 0.605, "Molière": 0.658}, "formulas'_errors_in_%_of_r²SCAN's_distance": {"ZBL": 2.9, "Kr–C": -0.7, "Molière": 8.1}, "of_the_methods_but_Hartree–Fock": {"spread_in_%_of_r²SCAN's_distance": 0.3, "against_ZBL": "all stop the atoms closer together"}}, {"energy_eV": 3000, "distance_Å": {"r²SCAN": 0.428, "LDA": 0.4275, "PBE0": 0.4279, "ωB97M-V": 0.428, "Hartree–Fock": 0.4283, "ZBL": 0.4399, "Kr–C": 0.4268, "Molière": 0.4553}, "formulas'_errors_in_%_of_r²SCAN's_distance": {"ZBL": 2.8, "Kr–C": -0.3, "Molière": 6.4}, "of_the_methods_but_Hartree–Fock": {"spread_in_%_of_r²SCAN's_distance": 0.1, "against_ZBL": "all stop the atoms closer together"}}]}, "momentum_transfer_cross_section": {"about": "The classical scattering integral of 1 − cos θ over the impact area, at that energy in the centre-of-mass frame, by our own quadrature. A calculated curve counts only where it's positive, so the pair's attraction is left out. The nuclear stopping is the energy that the moving atom loses to one at rest, integrated over the impact area, and so is that area times half its loss in a head-on collision. It's for the elements' mean masses, and leaves out electronic stopping.", "values": [{"energy_eV": 100, "area_Å²": {"r²SCAN": 4.15, "LDA": 4.1, "PBE0": 4.16, "ωB97M-V": 4.17, "Hartree–Fock": 4.23, "MP2": 4.13, "CCSD(T)": 4.16, "ZBL": 4.74, "Kr–C": 4.26, "Molière": 4.74}, "formulas'_errors_in_%_of_r²SCAN's_area": {"ZBL": 14.1, "Kr–C": 2.7, "Molière": 14.2}, "nuclear_stopping": {"Cl on Au": {"energy_in_the_laboratory_eV": 118, "eV_Å²": {"r²SCAN": 127.0, "ZBL": 145.0}}, "Au on Cl": {"energy_in_the_laboratory_eV": 656, "eV_Å²": {"r²SCAN": 704.0, "ZBL": 803.0}}}}, {"energy_eV": 300, "area_Å²": {"r²SCAN": 2.64, "LDA": 2.62, "PBE0": 2.64, "ωB97M-V": 2.64, "Hartree–Fock": 2.66, "MP2": 2.64, "CCSD(T)": 2.64, "ZBL": 2.87, "Kr–C": 2.64, "Molière": 3.05}, "formulas'_errors_in_%_of_r²SCAN's_area": {"ZBL": 8.7, "Kr–C": 0.0, "Molière": 15.4}, "nuclear_stopping": {"Cl on Au": {"energy_in_the_laboratory_eV": 354, "eV_Å²": {"r²SCAN": 242.0, "ZBL": 263.0}}, "Au on Cl": {"energy_in_the_laboratory_eV": 1967, "eV_Å²": {"r²SCAN": 1340.0, "ZBL": 1460.0}}}}, {"energy_eV": 1000, "area_Å²": {"r²SCAN": 1.46, "LDA": 1.45, "PBE0": 1.46, "ωB97M-V": 1.46, "Hartree–Fock": 1.46, "MP2": 1.46, "CCSD(T)": 1.46, "ZBL": 1.53, "Kr–C": 1.42, "Molière": 1.69}, "formulas'_errors_in_%_of_r²SCAN's_area": {"ZBL": 5.1, "Kr–C": -2.2, "Molière": 15.9}, "nuclear_stopping": {"Cl on Au": {"energy_in_the_laboratory_eV": 1180, "eV_Å²": {"r²SCAN": 444.0, "ZBL": 467.0}}, "Au on Cl": {"energy_in_the_laboratory_eV": 6556, "eV_Å²": {"r²SCAN": 2470.0, "ZBL": 2600.0}}}}, {"energy_eV": 3000, "area_Å²": {"r²SCAN": 0.748, "LDA": 0.745, "PBE0": 0.747, "ωB97M-V": 0.748, "Hartree–Fock": 0.749, "ZBL": 0.789, "Kr–C": 0.74, "Molière": 0.865}, "formulas'_errors_in_%_of_r²SCAN's_area": {"ZBL": 5.6, "Kr–C": -1.0, "Molière": 15.7}, "nuclear_stopping": {"Cl on Au": {"energy_in_the_laboratory_eV": 3540, "eV_Å²": {"r²SCAN": 684.0, "ZBL": 722.0}}, "Au on Cl": {"energy_in_the_laboratory_eV": 19669, "eV_Å²": {"r²SCAN": 3800.0, "ZBL": 4010.0}}}}]}, "electronic_states": {"about": "In r²SCAN. The screening is the energy as a share of the bare nuclei's repulsion. The spin is the excess of electrons with one spin over those with the other, or 2S. Where S² is well over S(S + 1), the determinant mixes several spin states, and its spin needn't be the true ground state's. Other methods' spins are given where their lowest configuration's differs. A dipole is positive if the second atom's end is. The next configuration's energy is over the lowest's, and is given only where one that was run lies within 1 eV. It has to differ in its numbers of σ, π, δ or φ electrons, or of doubly filled orbitals.", "values": [{"distance_Å": 0.3, "screening": 0.121, "electrons": "36 σ, 40 π, 16 δ, 4 φ", "spin": 0, "S²": 0.0, "highest_filled_level_eV": -3.83, "dipole_D": 4.42, "next_configuration_eV": 0.84, "starts_tried": 10}, {"distance_Å": 0.35, "screening": 0.0952, "electrons": "36 σ, 40 π, 16 δ, 4 φ", "spin": 0, "S²": 0.0, "highest_filled_level_eV": -3.55, "dipole_D": 4.5, "next_configuration_eV": 0.67, "starts_tried": 12}, {"distance_Å": 0.4, "screening": 0.0755, "electrons": "36 σ, 40 π, 16 δ, 4 φ", "spin": 0, "S²": 0.0, "highest_filled_level_eV": -3.23, "dipole_D": 4.5, "next_configuration_eV": 0.59, "starts_tried": 12}, {"distance_Å": 0.45, "screening": 0.0601, "electrons": "36 σ, 40 π, 16 δ, 4 φ", "spin": 0, "S²": 0.0, "highest_filled_level_eV": -3.01, "dipole_D": 4.13, "next_configuration_eV": 0.88, "starts_tried": 12}, {"distance_Å": 0.5, "screening": 0.0484, "electrons": "36 σ, 40 π, 16 δ, 4 φ", "spin": 0, "S²": 0.0, "highest_filled_level_eV": -2.83, "dipole_D": 3.34, "next_configuration_eV": 0.97, "starts_tried": 12}, {"distance_Å": 0.6, "screening": 0.0326, "electrons": "36 σ, 40 π, 16 δ, 4 φ", "spin": 0, "S²": 0.0, "highest_filled_level_eV": -2.73, "dipole_D": 2.27, "starts_tried": 8}, {"distance_Å": 0.7, "screening": 0.0225, "electrons": "36 σ, 40 π, 16 δ, 4 φ", "spin": 0, "S²": 0.06, "highest_filled_level_eV": -3.05, "dipole_D": -1.09, "spin_in_other_methods": {"Hartree–Fock": 2}, "next_configuration_eV": 0.65, "starts_tried": 8}, {"distance_Å": 0.8, "screening": 0.0154, "electrons": "36 σ, 40 π, 16 δ, 4 φ", "spin": 0, "S²": 0.0, "highest_filled_level_eV": -5.27, "dipole_D": -1.18, "starts_tried": 5}, {"distance_Å": 0.9, "screening": 0.0105, "electrons": "36 σ, 40 π, 16 δ, 4 φ", "spin": 0, "S²": 0.0, "highest_filled_level_eV": -6.93, "dipole_D": 0.3, "starts_tried": 5}, {"distance_Å": 1.0, "screening": 0.00715, "electrons": "36 σ, 40 π, 16 δ, 4 φ", "spin": 0, "S²": 0.0, "highest_filled_level_eV": -6.81, "dipole_D": 1.12, "starts_tried": 5}, {"distance_Å": 1.1, "screening": 0.00491, "electrons": "36 σ, 40 π, 16 δ, 4 φ", "spin": 0, "S²": 0.0, "highest_filled_level_eV": -6.45, "dipole_D": 1.56, "starts_tried": 5}, {"distance_Å": 1.2, "screening": 0.00336, "electrons": "36 σ, 40 π, 16 δ, 4 φ", "spin": 0, "S²": 0.0, "highest_filled_level_eV": -6.24, "dipole_D": 1.79, "starts_tried": 6}, {"distance_Å": 1.3, "screening": 0.00225, "electrons": "36 σ, 40 π, 16 δ, 4 φ", "spin": 0, "S²": 0.0, "highest_filled_level_eV": -6.15, "dipole_D": 1.91, "starts_tried": 7}, {"distance_Å": 1.4, "screening": 0.00145, "electrons": "36 σ, 40 π, 16 δ, 4 φ", "spin": 0, "S²": 0.0, "highest_filled_level_eV": -6.14, "dipole_D": 1.98, "starts_tried": 7}, {"distance_Å": 1.5, "screening": 0.000868, "electrons": "36 σ, 40 π, 16 δ, 4 φ", "spin": 0, "S²": 0.0, "highest_filled_level_eV": -6.2, "dipole_D": 2.06, "starts_tried": 7}, {"distance_Å": 1.6, "screening": 0.000449, "electrons": "36 σ, 40 π, 16 δ, 4 φ", "spin": 0, "S²": 0.0, "highest_filled_level_eV": -6.31, "dipole_D": 2.16, "starts_tried": 7}, {"distance_Å": 1.8, "screening": -5.09e-05, "electrons": "36 σ, 40 π, 16 δ, 4 φ", "spin": 0, "S²": 0.0, "highest_filled_level_eV": -6.58, "dipole_D": 2.44, "starts_tried": 7}, {"distance_Å": 2.0, "screening": -0.000274, "electrons": "36 σ, 40 π, 16 δ, 4 φ", "spin": 0, "S²": 0.0, "highest_filled_level_eV": -6.81, "dipole_D": 2.84, "starts_tried": 8}]}, "convergence_with_the_basis": [{"distance_Å": 0.45, "r²SCAN_eV": {"double_zeta": 2608.4, "triple_zeta": 2584.8, "quadruple_zeta": 2581.6}, "triple_over_quadruple_in_%": 0.1}, {"distance_Å": 0.8, "r²SCAN_eV": {"double_zeta": 378.3, "triple_zeta": 372.4, "quadruple_zeta": 371.2}, "triple_over_quadruple_in_%": 0.3}, {"distance_Å": 1.3, "r²SCAN_eV": {"double_zeta": 34.87, "triple_zeta": 33.49, "quadruple_zeta": 33.34}, "triple_over_quadruple_in_%": 0.5}, {"distance_Å": 1.6, "r²SCAN_eV": {"double_zeta": 5.888, "triple_zeta": 5.427, "quadruple_zeta": 5.381}, "triple_over_quadruple_in_%": 0.9}], "against_VASP": {"about": "How close VASP's PAW files can come. These are other runs than those above: r²SCAN without spin and with Fermi smearing of 0.3 eV, for the pair and its atoms, so that both codes treat spin and occupations alike. The values are free energies. VASP had its PBE-made files, a cubic box of 11 Å and the stated cutoff. Its error is against PySCF with all electrons, and includes those of its frozen cores, its overlapping spheres, its cutoff and its box, and that of PySCF's basis. The box's reached 3.5% in tests with Cs, at 3 eV. VASP's error is given as a percentage only where the all-electron repulsion is over 3 eV. A null is a run that didn't converge or finish, as VASP's may not where its spheres overlap far.", "values": [{"distance_Å": 1.0, "all_electrons_eV": 138.5, "VASP_eV": {"Cl and Au at 400 eV": 118.5, "Cl_h and Au_sv_GW at 900 eV": 124.2}, "error_in_%": {"Cl and Au at 400 eV": -14.4, "Cl_h and Au_sv_GW at 900 eV": -10.3}}, {"distance_Å": 1.1, "all_electrons_eV": 86.57, "VASP_eV": {"Cl and Au at 400 eV": 80.95, "Cl_h and Au_sv_GW at 900 eV": 81.78}, "error_in_%": {"Cl and Au at 400 eV": -6.5, "Cl_h and Au_sv_GW at 900 eV": -5.5}}, {"distance_Å": 1.2, "all_electrons_eV": 54.37, "VASP_eV": {"Cl and Au at 400 eV": 54.08, "Cl_h and Au_sv_GW at 900 eV": 53.12}, "error_in_%": {"Cl and Au at 400 eV": -0.5, "Cl_h and Au_sv_GW at 900 eV": -2.3}}, {"distance_Å": 1.3, "all_electrons_eV": 33.75, "VASP_eV": {"Cl and Au at 400 eV": 34.62, "Cl_h and Au_sv_GW at 900 eV": 33.56}, "error_in_%": {"Cl and Au at 400 eV": 2.6, "Cl_h and Au_sv_GW at 900 eV": -0.5}}, {"distance_Å": 1.4, "all_electrons_eV": 20.28, "VASP_eV": {"Cl and Au at 400 eV": 20.9, "Cl_h and Au_sv_GW at 900 eV": 20.3}, "error_in_%": {"Cl and Au at 400 eV": 3.1, "Cl_h and Au_sv_GW at 900 eV": 0.1}}, {"distance_Å": 1.5, "all_electrons_eV": 11.44, "VASP_eV": {"Cl and Au at 400 eV": 11.67, "Cl_h and Au_sv_GW at 900 eV": 11.46}, "error_in_%": {"Cl and Au at 400 eV": 2.0, "Cl_h and Au_sv_GW at 900 eV": 0.1}}, {"distance_Å": 1.6, "all_electrons_eV": 5.682, "VASP_eV": {"Cl and Au at 400 eV": 5.711, "Cl_h and Au_sv_GW at 900 eV": 5.682}, "error_in_%": {"Cl and Au at 400 eV": 0.5, "Cl_h and Au_sv_GW at 900 eV": 0.0}}, {"distance_Å": 1.8, "all_electrons_eV": -0.295, "VASP_eV": {"Cl and Au at 400 eV": -0.316, "Cl_h and Au_sv_GW at 900 eV": -0.295}}, {"distance_Å": 2.0, "all_electrons_eV": -2.409, "VASP_eV": {"Cl and Au at 400 eV": -2.403, "Cl_h and Au_sv_GW at 900 eV": -2.396}}, {"distance_Å": 2.2, "all_electrons_eV": -2.86, "VASP_eV": {"Cl and Au at 400 eV": -2.843, "Cl_h and Au_sv_GW at 900 eV": -2.841}}]}, "notes_on_the_results": {"doubts": ["At 0.7 Å a coupled-cluster amplitude is over 0.25, so one determinant describes the pair poorly, and MP2 and CCSD(T) are less sure there."]}, "run_times": ["a free atom's levels in PySCF, in r²SCAN and then Hartree–Fock, to choose its frozen core, 2 runs (1 atoms): 2 to 28 s each on 16 vCPUs (AMD EPYC).", "all-electron runs of a free atom in PySCF: a search of its configurations in r²SCAN, and then LDA, PBE0, ωB97M-V, Hartree–Fock, MP2 and CCSD(T), 2 runs (1 atoms): 6 to 216 s each on 16 vCPUs (AMD EPYC).", "all-electron runs of the pair at each distance in PySCF: a search of its configurations in r²SCAN, and then LDA, PBE0, ωB97M-V, Hartree–Fock, MP2 and CCSD(T) (2 atoms): 1,342 s on 32 vCPUs (AMD EPYC).", "a search of the pair's configurations, in all-electron Hartree–Fock in PySCF (2 atoms): 826 s on 16 vCPUs (AMD EPYC).", "all-electron runs of a free atom in PySCF, from each high-spin filling of its s and d orbitals: r²SCAN, LDA, PBE0, ωB97M-V, Hartree–Fock, MP2 and CCSD(T) (1 atoms): 109 s on 16 vCPUs (AMD EPYC).", "all-electron r²SCAN single points without spin in PySCF, of the pair and its atoms (2 atoms): 155 s on 16 vCPUs (AMD EPYC)."]}